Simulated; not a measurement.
{"formula": "SrZr4(AsO4)6", "space_group": "R-3", "property": "lattice thermal conductivity", "of": {"temperature_K": 600}, "method": {"name": "the phonons' Boltzmann equation with three-phonon, four-phonon and isotope scattering, and wave-like tunnelling between branches, on forces from r²SCAN", "program": "The DFT code, phono3py 4.13 and FourPhonon 1.3, with our own scripts for the force constants", "known_error": "In our tests near 300 K, some in PBEsol, crystals that were too anharmonic for this method or had imaginary modes came out at 0.3 to 4 times the measured value."}, "notes": ["The crystal is taken as perfectly ordered, and any mixing of its elements on one kind of site, as in a solid solution, would usually lower the conductivity, and greatly if their masses differ widely.", "An element's sites are numbered in the order in which the structure lists them.", "Wavevectors q are in the reciprocal axes of the conventional cell.", "The remaining notes are on the crystal's structure and ground state.", "The gap in r²SCAN is typically 20 to 30% too narrow, by our tests."], "caution": "Some of these results are doubtful; see the notes after them.", "values": {"conductivity_W_per_m_K": null}, "structure": {"cell": {"a": 8.992, "c": 24.056}, "sites": [["Sr", "3a", 0, 0, 0], ["Zr", "6c", 0, 0, 0.1469], ["Zr", "6c", 0, 0, 0.3561], ["As", "18f", 0.0073, 0.287, 0.7477], ["O", "18f", 0.0131, 0.1811, 0.0862], ["O", "18f", 0.0019, 0.8111, 0.192], ["O", "18f", 0.0727, 0.2191, 0.4016], ["O", "18f", 0.0805, 0.216, 0.696]], "relaxed_in": "r²SCAN", "starting_structure": "a calculated one from the Materials Project"}, "ground_state": {"method": "r²SCAN", "program": "dft", "energy_above_hull_meV_per_atom": 0, "magnetic_order": "none"}, "notes_on_the_results": {"notes": ["The conductivity isn't settled, since the calculation gives its phonons a mean width of 16.5% of their frequencies, counting none as over 100%, which is too wide for the method, whose limit is 8%. That width may be the method's error, since the crystal has stiff bonds, with phonons up to 1022 cm⁻¹, and where such bonds swing, as in a molecular ion, this method can overstate four-phonon scattering. Without four-phonon scattering, whose calculated rates are unsure once they are so high, the mean width would be 7.7%. The fitted force constants give no imaginary phonon.", "The solution itself came to 0.95 W/(m K), as a mean over directions. That and the figures below may be far off, and count as no values. In our tests, crystals that were too anharmonic mostly came out at 0.4 to 0.9 times their measured conductivities, but CuI at 4 times. The force constants were fitted to the forces in 48 randomly displaced supercells, with Born charges found by perturbation theory with r²SCAN.", "By direction, the solution came to 0.94 W/(m K) in the plane of a and b, and 0.97 along c.", "The heat capacity is 2.33 MJ/(m³ K). In displacements as large as classical thermal motion's, the cubic forces are 20% of the harmonic ones. The strongest bonds set that figure, which says little of a loosely held atom. Over all the modes, most of which carry little heat, the phonons' widths are on average 16.5% of their frequencies, and would be 7.7% without four-phonon scattering. Four-phonon collisions make 39% of the scattering of those that carry the heat.", "Half of the heat is carried by phonons below 122 cm⁻¹, and nine tenths below 380, in a spectrum that reaches 1022 and whose widest gap runs from 512 to 796. Half is carried by free paths of over 0.36 nm, in modes that hold 5.9% of the heat capacity. Half is carried by phonons that are faster than 1.4 km/s, and half by those that live longer than 0.28 ps. These medians follow whichever modes still carry the heat, so more scattering can raise them.", "By frequency, in steps of 50 cm⁻¹ from zero, the shares of the heat are 26, 18, 18, 8, 10, 4, 4, 4, 2 and 3%, with 3% above 500. By branch, counted from the lowest at each wavevector, the first 6 carry 9, 13, 3, 3, 3 and 2%, and the other 99 together 67%.", "These are the 8 modes with the largest shares of the heat on this mesh of 225 wavevectors, each with its number of equivalent wavevectors, its frequency, speed and lifetime, and their joint share: branch 2 at q = (1/5, 0, 0), ×6, 28 cm⁻¹, 3.1 km/s, 1.4 ps, 4.3%; branch 2 at q = (0, 0, 1/3), ×2, 16 cm⁻¹, 3.4 km/s, 6.5 ps, 3.9%; branch 1 at q = (0, 0, 1/3), ×2, 16 cm⁻¹, 3.4 km/s, 6.5 ps, 3.9%; branch 1 at q = (0, 1/5, 1/3), ×6, 23 cm⁻¹, 2.0 km/s, 2.1 ps, 2.2%; branch 2 at q = (0, 1/5, 1/3), ×6, 25 cm⁻¹, 2.3 km/s, 1.4 ps, 1.9%; branch 1 at q = (1/5, 0, 0), ×6, 24 cm⁻¹, 2.3 km/s, 0.82 ps, 1.4%; branch 5 at q = (0, 0, 2/3), ×2, 50 cm⁻¹, 4.8 km/s, 0.70 ps, 0.9%; branch 2 at q = (0, 1/5, 2/3), ×6, 31 cm⁻¹, 2.1 km/s, 0.66 ps, 0.6%. The modes nearest Γ also stand for the longer waves that the mesh misses, so their shares, and those of the lowest frequencies, depend on the mesh. The four-phonon rates are sampled at random, so the lifetime and share of a mode that is scattered mostly that way can be far off.", "It would be 19% higher without four-phonon scattering, the same with one isotope of each element, and the same by relaxation times. Tunnelling between modes gives 87% of it, or 0.82 W/(m K), which is left out of the shares of the heat above. In grains of 100 nm, whose walls scatter every phonon, it is 0.95 W/(m K), or 100% as much. Of the heat in those grains, tunnelling aside, half is carried below 126 cm⁻¹ and nine tenths below 381, and the lowest three branches carry 24%. With the bulk crystal's tunnelling, the conductivity within such a grain is 0.94 W/(m K) along a, 0.94 along b and 0.97 along c. Tunnelling isn't calculated again for the mean values without four-phonon scattering, with one isotope of each element and in grains, but is held at 0.82 W/(m K).", "By the fitted force constants, the lowest optical mode at Γ is 43 cm⁻¹, moving the atoms mostly perpendicular to c, with 57% of its kinetic energy on Sr and 32% on O (21% on O4); and the lowest mode of the waves that double the cell, at q = (0, 1/2, 1), is 23 cm⁻¹, with 43% of its kinetic energy on O (21% on O4 and 12% on O2) and 41% on Sr. Under 40 cm⁻¹ the fit can be off by tens of cm⁻¹, and can hide a weak instability.", "At 600 K its phonons are strongly damped. Heat then also shifts their frequencies, which is left out, and can change the value by a third or more. The widths and the four-phonon share may be too high, and the conductivity too low, since the crystal has stiff bonds, with phonons up to 1022 cm⁻¹, and where such bonds swing, as in a molecular ion, this method can overstate four-phonon scattering.", "A separate calculation of its harmonic spectrum, by frozen waves, found no imaginary mode at its own wavevectors."]}, "run_times": {"this_property": ["Drawing of randomly displaced supercells: 3 s on 4 vCPUs (AMD EPYC).", "r²SCAN single point, 52 runs: from 13 s (105 atoms, 2 k-points) to 59 s (175 atoms, 4 k-points) on 16 vCPUs, summing to 24 min.", "r²SCAN DFPT permittivity and Born charges with their ground state (35 atoms, 16 k-points, further k-points of its own for the field's response): 38 s on 16 vCPUs (AMD EPYC).", "phono3py and FourPhonon, phonon Boltzmann transport with three-phonon scattering and randomly sampled four-phonon processes, after a fit of force constants to given forces (35 atoms, 225 three-phonon q-points): 11 min on 16 vCPUs (AMD EPYC).", "Together these used 9.7 vCPU-hours."]}}